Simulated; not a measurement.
{"formula": "HfPd2Si2", "space_group": "I4/mmm", "property": "relaxed structure and formation energy", "method": {"name": "r²SCAN", "program": "dft", "known_error": "On alloys and other crystals with few anions or none in our tests, it missed measured formation enthalpies by 0.05 eV per atom and volumes by 1.5% on average. Its competing phases and elements may have used any of our builds. Put on one zero, their energies agreed within 0.13 meV per atom in nine of ten, but about one magnetic run in fifty ended in another state."}, "notes": ["A learned potential took the relaxation's first steps, and DFT finished it. No distortion of lower symmetry was looked for, except any that an order of spins or orbitals brings, so the crystal may be unstable against one.", "The values with spin–orbit coupling rest on a further run, with no atom moved. All the others leave it out.", "The hull is built from a list of measured and predicted phases of these elements, in the same method. Most of those were relaxed by a learned potential and then loosely by DFT, which in a few left the potential's cell as it was.", "In our tests the cohesive energies of 22 transition metals missed by 0.4 eV per atom on average, and a compound carries its elements' errors in proportion.", "The states at the Fermi level are averaged over about 0.1 eV.", "The formation energy is relative to hcp Hf, fcc Pd (ferromagnetic in r²SCAN, unlike the real metal; the moments lower that metal by about 10 meV per Pd atom) and diamond Si.", "Our list of phases has no other structure of this formula, so none was compared."], "structure": {"cell": {"a": 3.911, "c": 10.204}, "sites": [["Hf", "2a", 0, 0, 0], ["Pd", "4d", 0, 0.5, 0.25], ["Si", "4e", 0, 0, 0.3894]], "relaxed_in": "r²SCAN", "before_relaxation": {"source": "a calculated one from the Alexandria database", "space_group": "I4/mmm", "cell": {"a": 3.941, "c": 10.24}, "sites": [["Hf", "2a", 0, 0, 0], ["Pd", "4d", 0, 0.5, 0.25], ["Si", "4e", 0, 0, 0.3896]]}}, "values": {"formation_energy_eV_per_atom": -0.711, "energy_above_hull_meV_per_atom": 81, "cohesive_energy_eV_per_atom": 5.49, "band_gap_eV": 0.0, "states_at_fermi_level_per_eV_per_atom": 0.42, "unenhanced_sommerfeld_coefficient_mJ_per_K2_per_mol_of_atoms": 1.0, "density_g_per_cm3": 9.52, "volume_Å3_per_atom": 15.61, "magnetic_order": "none", "formation_energy_with_spin_orbit_eV_per_atom": -0.706, "band_gap_with_spin_orbit_eV": 0.0, "states_at_fermi_level_with_spin_orbit_per_eV_per_atom": 0.42, "dimensions_of_bonding": 3, "is_polar": false, "nearest_neighbours_Å": {"Si–Si": 2.26, "Pd–Si": 2.42, "Hf–Si": 2.99}, "neighbours": {"Hf": "8 Si at 2.99 Å and 8 Pd at 3.21 Å", "Pd": "4 Si at 2.42 Å, 4 Pd at 2.77 Å and 4 Hf at 3.21 Å [distorted cuboctahedron]", "Si": "1 Si at 2.26 Å, 4 Pd at 2.42 Å and 4 Hf at 2.99 Å"}, "shortest_distances_of_other_pairs_Å": {"Hf–Hf": 3.91}, "lowest_mixture_of_other_formulas": [{"formula": "HfPdSi", "space_group": "Pnma", "share_of_atoms": 0.6, "formation_energy_eV_per_atom": -0.979, "structure_is_from": "the Materials Project"}, {"formula": "Pd2Si", "space_group": "P-62m", "share_of_atoms": 0.3, "formation_energy_eV_per_atom": -0.683, "structure_is_from": "the Materials Project"}, {"formula": "Si", "share_of_atoms": 0.1}], "energy_above_that_mixture_meV_per_atom": 81}, "notes_on_the_results": {"notes": ["The relaxed crystal is itself among the listed phases, one built by analogy with a form of HfNi₂Si₂.", "No lower state came from starting with parallel or opposed spins."]}, "run_times": {"relaxation_and_ground_state": ["The learned potential PET-MAD, first guess at the structure, which DFT may not use (5 atoms): 13 s on 4 vCPUs (AMD EPYC).", "r²SCAN single point, 10 runs: from 4 s (5 atoms, 400 k-points, light settings) to 17 s (10 atoms, 200 k-points, spin-polarised, light settings) on 4 vCPUs (AMD EPYC), summing to 89 s.", "r²SCAN single point (10 atoms, 288 k-points, spin-polarised, light settings): 9 s on 16 vCPUs (AMD EPYC).", "r²SCAN relaxation (5 atoms, 512 k-points, 4 steps): 10 s on 4 vCPUs (Intel Xeon).", "r²SCAN single point with band energies (5 atoms, 576 k-points, bands at 284 k-points): 18 s on 4 vCPUs (AMD EPYC).", "r²SCAN single point with density of states (5 atoms, 243 k-points, 1,944-point k-mesh for the density of states): 8 s on 4 vCPUs (Intel Xeon).", "r²SCAN+SOC single point with density of states (5 atoms, 243 k-points, 1,944-point k-mesh for the density of states): 15 s on 16 vCPUs (AMD EPYC).", "Together these used 16 vCPU-minutes."]}}